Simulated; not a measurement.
{"formula": "K2PdCl6", "space_group": "Fm-3m", "property": "vacancy", "of": {"defect": "Cl vacancy", "charge": 0}, "method": {"name": "r²SCAN supercell, relaxed in a fixed cell", "program": "dft", "known_error": "In 25 pure metals the vacancy's energy was 0.3 eV from the measured one on average and up to 1.1 eV off, and five vacancies other than O's in compounds with a gap were 0.2 to 1.1 eV too low; no alloy or metallic compound was checked, and of magnetic compounds only two oxides, whose O vacancies were 0.3 and 0.9 eV too high."}, "notes": ["It is in a supercell of 72 atoms that repeats every 13.8 Å.", "In the compound the chemical potential of Cl is at most its element's, and wherever it is lower, the vacancy costs less by as much.", "Only the neutral defect was calculated, though in a crystal with a gap a charged one may cost less.", "The remaining notes are on the crystal's structure and ground state.", "In our tests on compounds of Rh, Ir, Pd, Pt or Au with oxygen or a halogen, the gap in r²SCAN was typically 30 to 50% narrower than HSE06's, which may itself be too wide."], "structure": {"cell": {"a": 9.758}, "sites": [["K", "8c", 0.25, 0.25, 0.25], ["Pd", "4a", 0, 0, 0], ["Cl", "24e", 0.2385, 0, 0]], "relaxed_in": "r²SCAN", "starting_structure": "a measured one from the Crystallography Open Database"}, "values": {"formation_energy_with_its_atom_put_in_its_element_eV": 1.11, "the_same_with_no_atom_moved_eV": 1.4, "element_as": "Cl₂ molecules", "change_of_net_moment_muB": 1.0}, "ground_state": {"method": "r²SCAN", "program": "dft", "energy_above_hull_meV_per_atom": 0, "magnetic_order": "none"}, "notes_on_the_results": {"notes": ["Relaxing moves the nearest atom, Pd, by 0.14 Å inwards.", "The crystal's gap in r²SCAN is 1.33 eV, and the vacancy leaves 1.0 electrons in it, about 0.6 eV above the valence band.", "A learned potential (PET-OMat) gave DFT its first guess, and found no other low minimum by pushing the atoms around this vacancy."]}, "run_times": {"this_property": ["The learned potential PET-OMat, relaxations of a supercell with a vacancy (71 atoms, 1 defect position): 56 s on 16 vCPUs (AMD EPYC).", "r²SCAN relaxation in a fixed cell, 3 runs (4 k-points): from 17 s (72 atoms, 4 steps) to 35 s (71 atoms, spin-polarised, 5 steps) on 16 vCPUs (AMD EPYC), summing to 72 s.", "r²SCAN single point, 4 runs (71 atoms, spin-polarised): from 18 s (4 k-points) to 34 s (2×2×2 k-mesh) on 16 vCPUs (AMD EPYC), summing to 1.8 min.", "r²SCAN single point, 2 runs (9 atoms): 5 s (32 k-points) and 6 s (4×4×4 k-mesh) on 4 vCPUs (AMD EPYC).", "Together these used 63 vCPU-minutes.", "Its runs, timed or not, include those on the perfect crystal, but not any shared ones behind its element's energy."]}}